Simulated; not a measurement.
{"formula": "Cu4Au3Ga", "space_group": "Immm", "property": "orbital make-up of the electronic states", "method": {"name": "r²SCAN, with Löwdin's projections of the states", "program": "our DFT code", "known_error": "In our tests on 61 crystals, our DFT code and VASP agreed within 0.05 eV on a centre and 1 point on a share nine times in ten, but another choice of orbitals often changes a share by 10 to 60% of itself, and typically moves a centre by 0.1 eV, or by 0.3 for an early metal's d and 0.7 for a metal's p."}, "notes": ["Our DFT code projects the states on free atoms' orbitals, made orthogonal by Löwdin's method, and our own script averages over energy, so counts and shares are approximate.", "A shell's centre is the mean energy of the middle 80% of its filled states, over all its element's atoms, and its marks are the means around their 10% and 90% points. Its count includes its share of the bonds, so a formally empty shell has one too.", "Energies are from the Fermi level, and states are counted down to −12 eV, or −17 for Ga 4s and Ga 4p. A shell may have gaps between its marks, so its centre is a mean and needn't be a level. Weight in a distant band can pull a mark far out, and the centre too.", "Densities of states are of both spins, and are converged to about 5%, except beside narrow peaks and in dips. Those at the Fermi level are averaged over about 0.1 eV, so beside a steep edge they take in its tail.", "These states are calculated without spin–orbit coupling, which would split Au 5d."], "caution": "Some of these results are doubtful; see the notes after them.", "values": {"filled_shells": {"Cu 3d": {"electrons_per_atom": 9.8, "centre_eV": -2.7, "lower_mark_eV": -4.4, "upper_mark_eV": -1.8}, "Au 5d": {"electrons_per_atom": 9.7, "centre_eV": -5.22, "lower_mark_eV": -6.7, "upper_mark_eV": -2.8}, "Ga 4s": {"electrons_per_atom": 1.4, "centre_eV": -6.77, "lower_mark_eV": -10.2, "upper_mark_eV": -1.1}, "Ga 4p": {"electrons_per_atom": 2.5, "centre_eV": -4.57, "lower_mark_eV": -8.1, "upper_mark_eV": -0.7}}, "states_at_the_fermi_level_per_eV_per_atom": 0.24, "mean_states_per_eV_per_atom_in_ranges_from_the_fermi_level": {"−1.5 to 0 eV": 0.36, "−0.3 to 0 eV": 0.27, "0 to 0.3 eV": 0.24, "0 to 1.5 eV": 0.26}, "shares_at_the_fermi_level_percent": {"Ga 4p": 19, "Cu 3d": 18, "Au 5d": 11, "Ga 4s": 6, "the rest": 46}, "states_at_the_fermi_level_per_eV_per_atom_of_its_element": {"Cu 3d": 0.088, "Au 5d": 0.07, "Ga 4s": 0.11, "Ga 4p": 0.36}}, "structure": {"cell": {"a": 3.679, "b": 3.932, "c": 15.778}, "sites": [["Cu", "4i", 0, 0, 0.2466], ["Cu", "4j", 0.5, 0, 0.1352], ["Au", "2a", 0, 0, 0], ["Au", "4j", 0.5, 0, 0.3663], ["Ga", "2c", 0.5, 0.5, 0]], "relaxed_in": "r²SCAN", "starting_structure": "a calculated one from the Alexandria database"}, "ground_state": {"method": "r²SCAN", "program": "our DFT code", "energy_above_hull_meV_per_atom": 27, "magnetic_order": "none"}, "notes_on_the_results": {"notes": ["Within 1.5 eV of the Fermi level the density of states, per eV and atom and averaged over about 0.1 eV, is highest (0.52) at −1.40 eV. Within 1.5 eV of the Fermi level it is lowest (0.23) at the upper end of that range.", "The rest of the states lies in shells that aren't named, such as most elements' outer s, or in no orbital, as between the atoms. At the Fermi level it is so large that the named shells are a poor description. Most metals' empty p shells aren't projected on, so their neighbours' counts and shares take in part of that weight."]}, "run_times": {"this_property": ["Our DFT code, r²SCAN single point with density of states (8 atoms, 10×10×10 k-mesh, 18×18×18 k-mesh for the density of states): 42 s on 16 vCPUs (AMD EPYC)."]}}